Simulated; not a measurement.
{"formula": "YbCu2Ge2", "space_group": "I4/mmm", "property": "electric field gradients and quadrupole couplings", "method": {"name": "r²SCAN", "program": "dft", "known_error": "In our tests on 74 crystals, 83 quadrupole couplings of various elements lay typically 10% from the measured ones, and within 25% four times in five, though small ones can be far off."}, "notes": ["The gradients are for atoms at rest. Vzz is the tensor's principal value of largest size. A coupling is the size of eQVzz/h, for the isotope's tabulated quadrupole moment Q (Stone, IAEA, INDC(NDS)-0833, 2021).", "Spin–orbit coupling is left out, which can move the gradients at and beside Yb. In our tests it moved some heavy elements' by next to nothing, and Bi's in Bi₂Se₃ by over half.", "The remaining notes are on the crystal's structure and ground state.", "r²SCAN binds trivalent Yb too weakly, by about 0.6 eV for each Yb atom beyond its usual error, and divalent YbCl₂ by 0.4, in our tests against measurement. It also puts Yb's filled 4f levels too high, which narrows the gap of a compound of divalent Yb or closes it."], "caution": "Some of these results are doubtful; see the notes after them.", "structure": {"cell": {"a": 4.049, "c": 10.211}, "sites": [["Yb", "2a", 0, 0, 0], ["Cu", "4d", 0, 0.5, 0.25], ["Ge", "4e", 0, 0, 0.3801]], "relaxed_in": "r²SCAN", "starting_structure": "a calculated one from the Materials Project"}, "values": {"sites": {"Yb": {"Vzz_1e21_V_per_m2": null}, "Cu": {"Vzz_1e21_V_per_m2": -0.34, "asymmetry": 0.0, "Vzz_axis": "along c", "isotope": "63Cu", "quadrupole_coupling_size_MHz": 1.79, "highest_NQR_line_MHz": 0.897}, "Ge": {"Vzz_1e21_V_per_m2": 5.5, "asymmetry": 0.0, "isotope": "73Ge", "quadrupole_coupling_size_MHz": 26.1, "highest_NQR_line_MHz": 4.34}}}, "ground_state": {"method": "r²SCAN", "program": "dft", "energy_above_hull_meV_per_atom": 0, "magnetic_order": "none"}, "notes_on_the_results": {"notes": ["In 10²¹ V/m², Vzz comes out as +2.37 (asymmetry 0.00) at Yb. That isn't given as a value, since the f shell may be partly filled, and this calculation can't be relied on for which of its orbitals are filled.", "At Cu, a coarser mesh of k-points changes the gradient by 8%.", "By Löwdin's projections, Cu's d orbitals hold 9.70 electrons, and dxy + dx²−y² − (dxz + dyz)/2 − dz² is +0.02, with z along the axis of Vzz. These counts move charge from anions to cations, so they compare only between sites with like neighbours, and to about 0.03 electron. A positive imbalance makes Vzz more positive, but uneven p orbitals, which aren't counted, often outweigh it.", "At Ge, a coarser mesh of k-points may change the gradient by up to a quarter, or by 0.04 × 10²¹ V/m² where it is small.", "The remaining notes are on the crystal's structure and ground state.", "Spin–orbit coupling takes the ground state's density of states at the Fermi level from 0.48 to 0.87 per eV per atom. So large a change may come from a sharp peak, and is then unreliable."]}, "run_times": {"this_property": ["r²SCAN single point with electric field gradients, 2 runs (5 atoms): 32 s (2,304 k-points) and 57 s (4,800 k-points) on 4 vCPUs (AMD EPYC).", "r²SCAN single point (5 atoms, 1,125 k-points): 19 s on 4 vCPUs (AMD EPYC).", "Together these used 7.2 vCPU-minutes."]}}